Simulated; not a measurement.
{"material": "ZrO2 with Li on 6.25% of the cation sites and compensating vacancies on 4.69% of the O sites, stress-free", "wanted": "its permittivity, stiffness and piezoelectric constants", "series": ["Fluorite oxides with 2 Li on cation sites and 3 anion vacancies, in a cell of 32 formula units, stress-free: the host changes", "ZrO2 with 2 X on cation sites and 3 anion vacancies, in a cell of 32 formula units, stress-free: the element X changes"], "method": "Plane-wave PAW DFT in our DFT code, at 0 K, in a neutral periodic cell of 32 formula units, Zr30Li2O61, with a smooth cutoff centred at 570 eV (510 in HSE06). Structures were searched with the learned potential PET-MAD, and relaxed on the forces of r²SCAN+rVV10. The cations are in one fixed quasi-random arrangement. Vacancies and guest anions are on the lowest sites that a search of each stress-free phase found. The search for the tetragonal phase leans against forms in which Hf and Zr lose their eighth bond, so such a form can lie lower. The cell's edges are relaxed and its angles held, but for the monoclinic one. Values in r²SCAN, PBEsol, LDA and HSE06 are each relaxed again in that functional, on its own lattice. Gaps are between the last filled and the first empty level on four k-points that include Γ, after a search for lower electronic states. Optical permittivities and Born charges are by perturbation theory, on k-points that our DFT code refines. The ions' harmonic response, the stiffness and the Berry phases are by finite differences on the k-point (¼, ¼, ¼), and in HSE06 on those four points.", "definitions": "Permittivities are relative and at fixed strain, stiffnesses are at fixed field, and piezoelectric constants are the proper ones. All are those of one domain, with no part from moving walls, hopping defects or a change of phase. Axes 1, 2 and 3 are x, y and z, which lie along or near each cell's a, b and c. In the polar phase a is the long axis, and c points along the polarisation as counted from the fluorite structure. The tetragonal phase has a cell like the fluorite's, and its fourfold axis is that of its largest shift, which is usually a. d33f is along c, with the plane across it clamped. A mean is a third of the trace. The effective polar frequency is that at which one vibration with all the Born charges' strength would give the ions' part of the permittivity. The shifts are means along axis 3, for a field or a strain along it, and linearity is tested only there. Coordinations are Hoppe's effective ones.", "known_errors": ["Mean errors of r²SCAN+rVV10 against measurements at room temperature, with marks that were set beforehand: monoclinic and polar fluorites' static permittivity, 17% on 4 values (mark 25%); bulk yttria-stabilised zirconia's static permittivity, 21% on 4 values (mark 20%) and 44% on 1 change with doping, which misses; doped tetragonal and cubic films' static permittivity, 41% on 6 values (mark 25%), which misses; yttria-stabilised zirconia's optical permittivity, 9% on 1 value (mark 10%).", "For HfO2 and its alloys alone, the sizes were off by these amounts: static permittivity −31 to +145% (8 values).", "For ZrO2 and its alloys alone, the sizes were off by these amounts: static permittivity −11 to +27% (6 values); optical permittivity +9% (1 value).", "Laboratories differ by up to about half on these permittivities. Stiffnesses, piezoelectric constants, strained films and uncompensated vacancies weren't checked against measurements.", "Against denser k-meshes, in one or two doped cells, the semilocal permittivities, stiffnesses and e33 moved by 0.2% at most, and the shears' e by under 2%, but the one k-point splits tetragonal HfO2's two equal principal values by up to 6%.", "In 16 polar cells VASP, along our DFT code's patterns of shifts, differed on average by 2.9% in the ions' part of ε33, 3.7% in e33 and 0.6% in C33.", "In 3 doped hafnias, the standard deviation between two or three quasi-random arrangements was 0 to 2% in the monoclinic phase's mean static permittivity, 1 to 5% in the polar one's, 18 to 39% in the tetragonal one's and 7 to 43% in e33.", "In 5 doped zirconias, the standard deviation between two or three quasi-random arrangements was 0 to 1% in the monoclinic phase's mean static permittivity, 1 to 10% in the polar one's, 2 to 7% in the tetragonal one's and 3 to 32% in e33."], "doubts": ["Some of these results are doubtful; see the notes after them."], "phases": {"polar orthorhombic (Pca2₁)": {"not_found": "It distorted past our own limits for counting it as that phase, or changed its variant. It ended 0.29 Å rms from the pure polar phase, with 4 atoms over 0.7 Å from its sites, and 43% of the way to the tetragonal phase."}, "tetragonal (P4₂/nmc)": {"mean_static_permittivity": {"r²SCAN+rVV10": 37.4, "r²SCAN": 33.5, "PBEsol": 32.0, "LDA": 29.9, "HSE06": 30.5}, "static_permittivity's_principal_values": {"r²SCAN+rVV10": [23.6, 32.7, 55.9], "r²SCAN": [25.2, 30.9, 44.3], "PBEsol": [26.5, 28.9, 40.6], "LDA": [26.0, 28.0, 35.6], "HSE06": [24.6, 28.5, 38.4]}, "mean_optical_permittivity": {"r²SCAN+rVV10": 4.91, "r²SCAN": 4.87, "PBEsol": 5.31, "LDA": 5.31, "HSE06": 4.54}, "Hill_bulk_and_shear_moduli_GPa": {"r²SCAN+rVV10": [128, 43]}, "gap_eV": {"r²SCAN+rVV10": 4.39, "r²SCAN": 4.39, "PBEsol": 3.77, "LDA": 3.8, "HSE06": 5.58}, "lattice_constants_A": {"r²SCAN+rVV10": [5.147, 5.091, 5.09], "r²SCAN": [5.166, 5.106, 5.111], "PBEsol": [5.107, 5.108, 5.109], "LDA": [5.062, 5.061, 5.064], "HSE06": [5.146, 5.092, 5.095]}, "share_of_Hf_and_Zr_with_eight_bonds_of_those_that_vacancies_allow": {"r²SCAN+rVV10": 0.8, "r²SCAN": 0.48, "PBEsol": 0.43, "LDA": 0.53, "HSE06": 0.43}, "what_explains_them_in_r²SCAN+rVV10": {"volume_per_cation_site_A3": 33.34, "density_g_per_cm3": 5.8, "by_element": {"Li": {"coordination": 4.1, "bond_A": 2.03, "bader_charge_e": 0.91, "mean_born_charge_e": 1.15, "shift_against_O_pm_per_MV_per_cm": 2.69}, "Zr": {"coordination": 6.7, "bond_A": 2.15, "bader_charge_e": 2.69, "mean_born_charge_e": 5.35, "shift_against_O_pm_per_MV_per_cm": 2.52}, "O": {"coordination": 3.5, "bond_A": 2.148, "bader_charge_e": -1.35, "mean_born_charge_e": -2.67}}, "largest_shear_stress_that_the_held_shape_leaves_GPa": 0.9, "anions'_mean_tetragonal_shift_along_a_b_c_A": [0.21, 0.02, 0.05], "vacancies'_and_guest_anions'_sites": [{"what": "anion vacancy", "bonded_sites": ["Li", "Zr", "Zr", "Zr"], "nearest_dopant_A": 2.1, "nearest_vacancy_A": 3.3}, {"what": "anion vacancy", "bonded_sites": ["Li", "Zr", "Zr", "Zr"], "nearest_dopant_A": 2.1, "nearest_vacancy_A": 5.7}, {"what": "anion vacancy", "bonded_sites": ["Li", "Zr", "Zr", "Zr"], "nearest_dopant_A": 2.1, "nearest_vacancy_A": 3.3}], "effective_polar_frequency_per_cm": 235, "ions'_part_of_the_permittivity_33": {"linear": 45.5, "between fields of ±1 MV/cm": 60.0}}}, "monoclinic (P2₁/c)": {"mean_static_permittivity": {"r²SCAN+rVV10": 18.7, "r²SCAN": 19.1, "PBEsol": 19.5, "LDA": 18.4, "HSE06": 18.5}, "static_permittivity's_principal_values": {"r²SCAN+rVV10": [16.2, 19.5, 20.4], "r²SCAN": [16.6, 20.0, 20.8], "PBEsol": [16.9, 20.4, 21.3], "LDA": [16.0, 19.1, 20.1], "HSE06": [16.2, 19.3, 20.0]}, "mean_optical_permittivity": {"r²SCAN+rVV10": 4.68, "r²SCAN": 4.65, "PBEsol": 5.07, "LDA": 5.06, "HSE06": 4.34}, "Hill_bulk_and_shear_moduli_GPa": {"r²SCAN+rVV10": [184, 82]}, "gap_eV": {"r²SCAN+rVV10": 4.06, "r²SCAN": 4.11, "PBEsol": 3.61, "LDA": 3.57, "HSE06": 5.25}, "lattice_constants_A": {"r²SCAN+rVV10": [5.317, 5.148, 5.176], "r²SCAN": [5.334, 5.163, 5.187], "PBEsol": [5.306, 5.139, 5.172], "LDA": [5.262, 5.102, 5.133], "HSE06": [5.317, 5.153, 5.169]}, "what_explains_them_in_r²SCAN+rVV10": {"angles_deg": [90.0, 90.0, 99.1], "volume_per_cation_site_A3": 34.98, "density_g_per_cm3": 5.528, "by_element": {"Li": {"coordination": 4.8, "bond_A": 2.092, "bader_charge_e": 0.91, "mean_born_charge_e": 1.16, "shift_against_O_pm_per_MV_per_cm": 0.92}, "Zr": {"coordination": 6.5, "bond_A": 2.13, "bader_charge_e": 2.67, "mean_born_charge_e": 5.2, "shift_against_O_pm_per_MV_per_cm": 0.57}, "O": {"coordination": 3.4, "bond_A": 2.131, "bader_charge_e": -1.34, "mean_born_charge_e": -2.6}}, "largest_shear_stress_that_the_held_shape_leaves_GPa": 0.3, "vacancies'_and_guest_anions'_sites": [{"what": "anion vacancy", "bonded_sites": ["Li", "Zr", "Zr"], "nearest_dopant_A": 2.1, "nearest_vacancy_A": 2.8}, {"what": "anion vacancy", "bonded_sites": ["Li", "Zr", "Zr"], "nearest_dopant_A": 2.0, "nearest_vacancy_A": 4.8}, {"what": "anion vacancy", "bonded_sites": ["Li", "Zr", "Zr"], "nearest_dopant_A": 2.0, "nearest_vacancy_A": 2.8}], "effective_polar_frequency_per_cm": 347, "ions'_part_of_the_permittivity_33": {"linear": 14.7, "between fields of ±1 MV/cm": 14.7}}}}, "changes": {"from": "ZrO2, stress-free", "the tetragonal phase's mean static permittivity": {"r²SCAN+rVV10": -11.3, "r²SCAN": -23.3, "PBEsol": -19.5, "LDA": -10.3, "HSE06": -21.8, "methods_agree_on_the_sign": "yes"}, "the monoclinic phase's mean static permittivity": {"r²SCAN+rVV10": -1.1, "r²SCAN": -1.0, "PBEsol": -1.1, "LDA": -1.1, "HSE06": -0.7, "methods_agree_on_the_sign": "yes"}}, "r²SCAN+rVV10_structure_of_the_tetragonal_phase": {"cell_A": [[10.294, 0.0, 0.0], [0.0, 10.182, 0.0], [0.0, 0.0, 10.179]], "fractional_positions": {"Li": "0.9828 0.0245 0.9847; 0.2379 0.5759 0.2395", "Zr": "0.0142 0.0181 0.4869; 0.9885 0.2389 0.2225; 0.9993 0.2461 0.7458; 0.9962 0.4943 0.9950; 0.9934 0.5091 0.5030; 0.9868 0.7451 0.2628; 0.9914 0.7634 0.7625; 0.2529 0.0187 0.2470; 0.2396 0.9905 0.7487; 0.2298 0.2303 0.9838; 0.2697 0.2451 0.5122; 0.2414 0.5065 0.7432; 0.2579 0.7433 0.9866; 0.2476 0.7450 0.4866; 0.4869 0.9964 0.0031; 0.4922 0.9848 0.4962; 0.5116 0.2394 0.2673; 0.5005 0.2519 0.7582; 0.5101 0.5052 0.9917; 0.4955 0.5005 0.4990; 0.5022 0.7301 0.2535; 0.4984 0.7451 0.7437; 0.7534 0.9949 0.2567; 0.7529 0.0013 0.7636; 0.7320 0.2334 0.0086; 0.7470 0.2368 0.5132; 0.7590 0.4958 0.2483; 0.7545 0.5013 0.7476; 0.7486 0.7617 0.9974; 0.7507 0.7562 0.5115", "O": "0.1256 0.1083 0.1223; 0.1205 0.1615 0.3725; 0.1483 0.1243 0.6217; 0.1002 0.1205 0.8663; 0.1136 0.3681 0.1076; 0.1181 0.3748 0.5838; 0.1471 0.3615 0.8462; 0.1366 0.7124 0.1353; 0.1046 0.6274 0.3830; 0.1393 0.6324 0.6309; 0.1137 0.6140 0.8859; 0.1354 0.8904 0.3535; 0.0914 0.8804 0.6161; 0.1453 0.8595 0.8641; 0.3786 0.1583 0.1253; 0.3676 0.1171 0.3769; 0.3999 0.1278 0.6204; 0.3498 0.1121 0.8689; 0.3961 0.3624 0.3862; 0.3614 0.3731 0.6479; 0.3940 0.3578 0.9166; 0.3942 0.6252 0.1110; 0.3600 0.6273 0.3724; 0.3880 0.6265 0.6152; 0.3646 0.6136 0.8617; 0.3268 0.9023 0.1032; 0.3904 0.8717 0.3615; 0.3467 0.8758 0.6143; 0.3946 0.8660 0.8676; 0.6267 0.1124 0.1395; 0.6151 0.1100 0.3905; 0.6450 0.1279 0.6449; 0.5954 0.1271 0.8910; 0.5829 0.3687 0.1271; 0.6668 0.3527 0.3659; 0.6052 0.3711 0.6203; 0.6469 0.3770 0.8728; 0.6548 0.6167 0.1183; 0.6052 0.5989 0.3633; 0.6391 0.6216 0.6184; 0.6113 0.6293 0.8671; 0.5874 0.8642 0.1206; 0.6394 0.8574 0.3728; 0.6004 0.8729 0.6234; 0.6374 0.8811 0.8780; 0.8684 0.1149 0.1177; 0.8653 0.1312 0.3662; 0.8958 0.1184 0.6166; 0.8437 0.1535 0.8585; 0.8480 0.3650 0.1097; 0.9352 0.3917 0.3485; 0.8567 0.3753 0.6110; 0.9048 0.3945 0.8517; 0.9088 0.6020 0.1387; 0.8494 0.6297 0.3800; 0.8906 0.6246 0.6320; 0.8565 0.6327 0.8812; 0.8470 0.8518 0.1511; 0.8891 0.8818 0.3972; 0.8435 0.8638 0.6500; 0.8880 0.8850 0.8907"}}, "notes_on_the_results": {"doubts": ["In r²SCAN, PBEsol, LDA and HSE06 the tetragonal cell has distorted with the cell's own period, and only 43 to 53% of the Hf and Zr that could have eight bonds keep them. That can halve its permittivity. The other methods are in a less distorted form.", "The tetragonal phase's ions don't respond linearly to fields of ±1 MV/cm in r²SCAN+rVV10, so its linear values may hold only for much smaller ones."]}, "run_times": ["one phase's search with PET-MAD, and its r²SCAN+rVV10 relaxations in our DFT code, 6 runs (93 atoms): 911 to 8,917 s each on 8 vCPUs (AMD EPYC, Intel Xeon).", "r²SCAN+rVV10 relaxations and responses to fields and strains, for 2 phases, in our DFT code (93 atoms): 2,960 s on 16 vCPUs (Intel Xeon).", "the phases relaxed again in r²SCAN, in our DFT code, with steps from PET-MAD (93 atoms): 106 s on 8 vCPUs (Intel Xeon).", "r²SCAN relaxations and responses to fields and strains, for 2 phases, in our DFT code (93 atoms): 1,201 s on 16 vCPUs (Intel Xeon).", "the phases relaxed again in PBEsol, in our DFT code, with steps from PET-MAD (93 atoms): 342 s on 8 vCPUs (Intel Xeon).", "PBEsol relaxations and responses to fields and strains, for 2 phases, in our DFT code (93 atoms): 542 s on 16 vCPUs (AMD EPYC).", "the phases relaxed again in LDA, in our DFT code, with steps from PET-MAD (93 atoms): 432 s on 8 vCPUs (Intel Xeon).", "LDA relaxations and responses to fields and strains, for 2 phases, in our DFT code (93 atoms): 326 s on 16 vCPUs (AMD EPYC).", "HSE06 relaxations and responses to fields and strains, for 2 phases, in our DFT code (93 atoms): 6,037 s on 16 vCPUs (AMD EPYC)."]}